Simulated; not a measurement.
{"defect": "a vacancy of O", "passivant": "F", "place": "1.8 Å into the amorphous SiO₂ from interface 1, monolayer MoS₂ under amorphous SiO₂", "stack": "amorphous SiO₂ on monolayer MoS₂", "series": ["the passivants of one O vacancy (at O149, a vacancy of O) in a stack of amorphous SiO₂ on monolayer MoS₂, by the passivant"], "model": "The clean cell has 183 atoms and is 12.7 × 11.0 Å in the plane. It repeats 6 Å of monolayer MoS₂ and 16 Å of amorphous SiO₂, with no vacuum. The periodic stack alternates unstrained monolayer MoS₂ with amorphous SiO₂, whose outermost O atoms are 14 Å apart, across van der Waals gaps. The oxide's faces have 2.9 hydroxyl groups per nm². The oxide was melted and quenched alone, between flat walls, on the learned potential NEP89, and then annealed on the learned potential PET-MAD, while a restraint kept the film from polarising along the normal. This one was chosen from 8 that r²SCAN+rVV10 relaxed, by their energies, gaps, built-in fields and odd coordinations. r²SCAN+rVV10 aged it by keeping whichever of 84 local disturbances lowered it, and relaxed its atoms and its period. It is one model of many possible local structures.", "method": "Plane-wave PAW DFT in our DFT code, with waves that fade out about a cutoff of 510 eV and end at 561, the one k-point (¼, ¼, ¼) and 0.01 eV of Gaussian smearing. The meta-GGA r²SCAN and the screened hybrid HSE06 each relaxed all the atoms, at a fixed lattice. In this stack r²SCAN has rVV10 and HSE06 has D3(BJ), and the others have no dispersion. In the model that corrects for periodic images, the sheet has its bulk crystal's permittivities over one layer's spacing, and a further 0.6 Å of vacuum, with smoothed edges, parts it from the insulator on each side. That width was fitted to the far atoms' potentials in 58 charged states of such stacks with glasses, and in five with h-BN. The learned potential PET-MAD, which knows no charge, relaxed 48 starts of the bare defect and 50 with the passivant, and proposed their forms. Rough neutral single points, and then the relaxed states' orbitals, suggested which charges could be stable with the Fermi level between about -1.6 and 3.7 eV on HSE06's scale below. No charge past ±4 was tried, nor past ±2 in a cell that differs from the clean one only by an O atom or an added H. r²SCAN relaxed the likeliest forms, and any that were built by rule, with the charge +2, +1 or 0 when bare and +1, 0 or −1 with the passivant. In each charge that the bare defect or the passivated one held, it also relaxed any new form among the lowest two that another learned potential found from those forms and 32 or more distortions. For the bare and the passivated defect that search had two rounds, whose starts and forms are counted together, repeats included. The second had more and other distortions, and handed up to twice as many forms to r²SCAN. HSE06 relaxed the lowest of them, and further starts. Each charge's lowest state was then solved again with a free spin and a search for lower electronic states. A charge counts only if it stays at the defect, and its periodic images are removed by this study's own solution of Komsa and Pasquarello's model for layered dielectrics. The single points are only of the charges that HSE06 holds. So small a cell can't show a shallow level. A layer's band edges are calculated apart, in the same functional on a k-mesh, and lined up by the potential at its inner atoms. They are the bulk material's, and lack a thin layer's confinement, though a monolayer's are those of the lone sheet. A crystal's have r²SCAN's shift from spin–orbit coupling, which nothing else has, and a glass's lie in the tails of its bands. No energy has vibrations or temperature.", "known_errors": "Against 10 measured activation energies of H₂'s reaction with dangling bonds and of the H's loss, with zero-point terms, HSE06 was 0.35 eV off on average (16% of their size). That missed our marks, but beat predicting no change between like cases. The others' mean misses were: HISS 0.36 eV (17%), r²SCAN 0.39 eV (18%). At the Si and Ge of a channel, its barriers counted from H₂ in the gas were on average 0.33 eV too low (21%), and its energies to free an H atom 0.48 eV too high (18%). Some of the measured barriers count from H₂ dissolved in the oxide, which could move that first error by 0.1 eV (6%) either way. Those are all in Si, SiGe, SiC or SiO₂, and no other material's, passivant's or step's energy was checked. r²SCAN's anharmonic X–H stretches were on average 2.6% from 12 measured ones, some of them on free surfaces. That failed our check, as it did no better between like cases than predicting no change. Against 10 measured levels of dangling bonds at Si and SiC under SiO₂, HSE06 was 0.58 eV off on average (28% of the gap). That failed our check, as it did no better between like cases than predicting no change. On Si its +1/0 levels were on average 0.31 eV too low (28%), and its 0/−1 levels 0.13 eV too high (12%). On SiC those of a C adatom over a second-layer C, which may not be the measured centre, were 2.01 eV too high (62%). Against 46 measured levels of main-group defects in bulk crystals, placed in the middle of such stacks' channels, HSE06 gave a value for 43, and was 0.13 eV off on average (7% of the gap). That missed our marks, but beat predicting no change between like cases. Against 24 measured levels of transition metals placed likewise, HSE06 was 0.18 eV off on average (13% of the gap). That passed our check. Against 9 measured levels in insulators, which are less surely assigned, HSE06 gave a value for 7, and was 0.54 eV off on average (8% of the insulator's calculated gap), mostly too low. That missed our marks, but beat predicting no change between like cases. Against 36 measured valence offsets at insulators, HSE06 was 0.73 eV off on average (36% of their size), mostly too low. That missed our marks, but beat predicting no change between like cases. HSE06's isotropic hyperfine couplings were a median of 22% from 9 measured ones. That missed our marks, but beat predicting no change between like cases. This stack's HSE06 barrier for holes from MoS₂ into amorphous SiO₂, as a mean over its interfaces, is 1.17 eV (30%) under one laboratory's measurement. A 4×4 k-mesh moved r²SCAN's formation energies of seven defects by up to 0.03 eV (about 1%) in a stack on Si that is 12 Å wide, and a Si vacancy's by 0.18 eV (about 5%) in one of 11 Å. The search for forms had one round unless the method says two, and it can miss a lower one, above all in a glass. After one round, a harder search put some charge over 0.1 eV lower in r²SCAN in 18 of 70 random defects, by 0.55 eV on average (19% of those formation energies) and up to 1.3. After two, a third round did so in 8 of 50 others, by 0.47 eV on average (23% of those formation energies) and up to 1.0. A state with fewer than two unpaired electrons had our DFT code's light search for lower electronic states, and its standard one lowered none of 180 such states. In 139 defects, VASP's r²SCAN levels on the same structures differed by 0.02 eV on average (0.8% of the first layer's HSE06 gap). In 73 cases drawn at random, a wider search from another seed found a passivated form over 0.1 eV lower in r²SCAN for 21, by up to 3.44 eV (74% of its binding energy). In 69 cases, VASP's r²SCAN binding energy on the same structures differed by 0.03 eV on average (0.5%).", "notes": ["The lone interstitial: In HSE06's charge −1 it brings the new bond Si66–F184. In HSE06's charge 0 the whole sheet has slid along the film, as only so small a cell allows. That is in its energy.", "At a level outside the gap of monolayer MoS₂, one of the two charges would in time give its carrier to those bands. It stays at the defect here, since this thin cell's gap is wider or its own atoms hold it.", "Bare: In HSE06's charge +2 and +1 the whole sheet has slid along the film, as only so small a cell allows. That is in its energy.", "Bare: The defect may have further levels in its own layer's wider gap, since a charge whose orbital lies in the bands of monolayer MoS₂ can't be kept on it here.", "With the passivant: In HSE06's charge +1, 0 and −1 the whole sheet has slid along the film, as only so small a cell allows. That is in its energy.", "With the passivant: The defect may have further levels in its own layer's wider gap, since a charge whose orbital lies in the bands of monolayer MoS₂ can't be kept on it here.", "Bare: In HSE06's charge +2 and +1 the atoms that have moved or rebonded reach nearly or right across the cell, so that form may need its own periodic images. "], "conventions": "Edges, levels and orbitals count from each functional's own valence edge of monolayer MoS₂, where that layer comes nearest to the bare defect, though a lone interstitial inside that layer counts from the edge at its own place. A built-in field makes that edge vary with depth, which moves any energy that changes the charge. A binding energy is what it takes to remove the passivant, and a reaction energy is negative where passivation gives energy off. An energy at an edge or at mid-gap has the Fermi level there in monolayer MoS₂, and each defect in its lowest held charge. Atoms keep their numbers in the clean stack, added ones follow those, and z runs across the layers. Each near atom is at its periodic image nearest the defect, so a bond may cross the cell's edge. An IAO charge is an atom's charge in our DFT code's intrinsic atomic orbitals.", "band_edges_eV": {"HSE06": {"monolayer MoS₂": {"valence": 0.0, "conduction": 2.12}, "amorphous SiO₂": {"valence": -2.71, "conduction": 4.76}}, "HISS": {"monolayer MoS₂": {"valence": 0.0, "conduction": 2.14}, "amorphous SiO₂": {"valence": -3.34, "conduction": 5.21}}, "TASK": {"monolayer MoS₂": {"valence": 0.0, "conduction": 1.76}, "amorphous SiO₂": {"valence": -2.32, "conduction": 6.17}}, "r²SCAN": {"monolayer MoS₂": {"valence": 0.0, "conduction": 1.73}, "amorphous SiO₂": {"valence": -2.07, "conduction": 4.17}}}, "binding_energy_eV": {"against a free F atom": {"with both in charge +1": {"HSE06": 6.88, "HISS": 7.02, "r²SCAN": 7.0}, "with both in charge 0": {"HSE06": 4.81, "HISS": 4.73, "r²SCAN": 5.11}, "at the valence edge": {"HSE06": 5.46, "HISS": 5.84, "r²SCAN": 6.01}, "at mid-gap": {"HSE06": 5.44, "HISS": 5.51, "r²SCAN": 5.62}, "at the conduction edge": {"HSE06": 4.81, "HISS": 4.73, "r²SCAN": 5.11}}, "against interstitial F, as found at one place 6.9 Å into the amorphous SiO₂": {"at the valence edge, where HSE06 gives that the charge −1": {"HSE06": 4.09, "r²SCAN": 4.08}, "at mid-gap, where HSE06 gives that the charge −1": {"HSE06": 3.01, "r²SCAN": 2.83}, "at the conduction edge, where HSE06 gives that the charge −1": {"HSE06": 1.31, "r²SCAN": 1.46}}}, "reaction_energy_at_mid-gap_eV": {"exchanging atoms with F₂ molecules": {"HSE06": -4.66, "HISS": -4.87, "r²SCAN": -4.76}, "from HF, giving off 1/2 H₂": {"HSE06": -1.76, "HISS": -1.83, "r²SCAN": -1.95}}, "effect on the gap of monolayer MoS₂": {"bare, it has a deep level in the gap; with the passivant, it has a deep level in the gap": ["HSE06", "HISS", "r²SCAN"], "bare, it is neutral across the gap; with the passivant, it has a deep level in the gap": ["TASK"]}, "lowest_held_charges_as_the_Fermi_level_rises_through_that_gap": {"bare": {"HSE06": ["+2", "0"], "HISS": ["+2", "0"], "TASK": ["0"], "r²SCAN": ["+2", "0"]}, "passivated": {"HSE06": ["+1", "0"], "HISS": ["+1", "0"], "TASK": ["+1", "0"], "r²SCAN": ["+1", "0"]}}, "charge_transition_levels_eV": {"bare": {"+2/+1, which are never the lowest together in HSE06": {"TASK": 0.14}, "+2/0": {"HSE06": 0.52, "HISS": 0.37, "TASK": -0.46, "r²SCAN": 0.24}, "+1/0, which are never the lowest together in HSE06": {"HSE06": -0.38, "HISS": -0.43, "TASK": -1.06, "r²SCAN": -0.51}}, "passivated": {"+1/0": {"HSE06": 1.69, "HISS": 1.85, "TASK": 1.16, "r²SCAN": 1.38}, "0/−1": {"HSE06": 2.6, "r²SCAN": 2.2}}}, "agreement_of_the_functionals": {"spread_of_the_binding_energy_at_mid-gap": "0.18 eV, or 3% of HSE06's binding energy", "all_give_the_reaction_with_the_elements_one_sign": true}, "bare_at_mid-gap_in_HSE06": [{"charge": "0", "net_spin_moment_mu_B": 0, "atoms": [{"atom": "Si71", "bonds_angstrom": {"O106": 1.618, "O136": 1.647, "O141": 1.662, "Si75": 2.351}, "bond_angles_degrees": [88.2, 101.2, 107.3, 107.8, 109.9, 138.2], "iao_charge": 1.36, "iao_charge_in_the_clean_stack": 1.83}, {"atom": "Si75", "bonds_angstrom": {"O163": 1.615, "O124": 1.634, "O98": 1.657, "Si71": 2.351}, "bond_angles_degrees": [86.6, 104.9, 109.0, 110.0, 112.7, 129.0], "iao_charge": 1.38, "iao_charge_in_the_clean_stack": 1.81}], "distances_across_the_defect_angstrom": {"Si71–Si75": 2.35}, "new_bonds_angstrom": {"Si71–Si75": 2.35}, "largest_move_of_a_host_atom_angstrom": {"within 5 Å": 0.74, "beyond": 0.21}, "localised_orbitals": [{"eV": -1.65, "spin": "both", "filling": 1.0, "share_on_the_near_atoms": 0.7, "largest_shares": {"Si71": 0.17, "Si75": 0.17, "O141": 0.08, "O136": 0.07}}], "included_correction_for_periodic_images_eV": 0.0}], "passivated_in_HSE06": [{"charge": "+1", "net_spin_moment_mu_B": 0, "atoms": [{"atom": "F184", "bonds_angstrom": {"Si75": 1.579}, "iao_charge": -0.55}, {"atom": "Si71", "bonds_angstrom": {"O106": 1.583, "O136": 1.585, "O141": 1.607, "O112": 1.825}, "bond_angles_degrees": [100.7, 103.5, 107.8, 112.0, 114.2, 116.6], "iao_charge": 1.84, "iao_charge_in_the_clean_stack": 1.83}, {"atom": "Si75", "bonds_angstrom": {"F184": 1.579, "O163": 1.599, "O124": 1.607, "O98": 1.63}, "bond_angles_degrees": [105.4, 105.5, 108.6, 109.1, 112.2, 115.3], "iao_charge": 1.88, "iao_charge_in_the_clean_stack": 1.81}], "distances_across_the_defect_angstrom": {"Si71–Si75": 4.32}, "new_bonds_angstrom": {"Si71–O112": 1.83, "Si75–F184": 1.58}, "largest_move_of_a_host_atom_angstrom": {"within 5 Å": 1.59, "beyond": 1.11}, "included_correction_for_periodic_images_eV": 0.1, "near_atoms_angstrom": {"F184": [-1.27, -1.14, -0.6], "Si75": [-2.54, -0.57, 0.15], "O141": [0.02, -2.05, 1.94], "O124": [-2.65, 1.01, -0.12], "O136": [0.49, 0.45, 2.77], "Si71": [1.1, -0.97, 2.45], "O98": [-2.21, -0.72, 1.74], "O106": [2.42, -1.0, 1.57], "S10": [0.51, -0.36, -3.15], "O156": [-1.48, 2.06, 1.97], "Si53": [-1.51, -1.91, 2.54], "Si56": [-0.24, 1.91, 2.96], "Si60": [-2.65, 2.29, 0.86], "S13": [-1.07, 2.39, -3.15], "O128": [0.86, 3.04, 2.62], "O163": [-3.85, -0.18], "S4": [-2.66, -0.35, -3.18], "S24": [2.1, 2.39, -3.14], "O132": [-1.15, -1.52, 4.11], "O112": [1.51, -1.65, 4.09]}}, {"charge": "0", "net_spin_moment_mu_B": 1, "atoms": [{"atom": "F184", "bonds_angstrom": {"Si71": 1.578}, "iao_charge": -0.54}, {"atom": "Si71", "bonds_angstrom": {"F184": 1.578, "O106": 1.592, "O136": 1.62, "O141": 1.627}, "bond_angles_degrees": [106.7, 107.0, 109.0, 109.7, 109.8, 114.6], "iao_charge": 1.9, "iao_charge_in_the_clean_stack": 1.83}, {"atom": "Si75", "bonds_angstrom": {"O163": 1.626, "O124": 1.634, "O98": 1.646}, "bond_angles_degrees": [104.0, 105.9, 112.7], "iao_charge": 1.34, "iao_charge_in_the_clean_stack": 1.81}], "distances_across_the_defect_angstrom": {"Si71–Si75": 3.85}, "new_bonds_angstrom": {"Si71–F184": 1.58}, "largest_move_of_a_host_atom_angstrom": {"within 5 Å": 2.59, "beyond": 1.3}, "hyperfine_couplings_MHz": [{"atom": "Si75", "isotope": "Si-29", "isotropic": -1047.8, "principal_values": [-1160.8, -991.9, -990.7]}, {"atom": "O124", "isotope": "O-17", "isotropic": -74.6, "principal_values": [-87.6, -68.5, -67.7]}, {"atom": "S4", "isotope": "S-33", "isotropic": 70.8, "principal_values": [69.2, 70.2, 73.1]}, {"atom": "O163", "isotope": "O-17", "isotropic": -36.8, "principal_values": [-67.8, -21.8, -20.7]}], "localised_orbitals": [{"eV": 0.64, "spin": "up", "filling": 1.0, "share_on_the_near_atoms": 0.83, "largest_shares": {"Si75": 0.5, "O163": 0.08, "O98": 0.08}}], "included_correction_for_periodic_images_eV": 0.0}, {"charge": "−1", "net_spin_moment_mu_B": 0, "atoms": [{"atom": "F184", "bonds_angstrom": {"Si71": 1.572}, "iao_charge": -0.54}, {"atom": "Si71", "bonds_angstrom": {"F184": 1.572, "O106": 1.597, "O141": 1.625, "O136": 1.626}, "bond_angles_degrees": [106.2, 106.2, 108.6, 109.5, 112.1, 114.3], "iao_charge": 1.9, "iao_charge_in_the_clean_stack": 1.83}, {"atom": "Si75", "bonds_angstrom": {"O163": 1.662, "O124": 1.679, "O98": 1.715}, "bond_angles_degrees": [95.9, 100.4, 105.7], "iao_charge": 1.04, "iao_charge_in_the_clean_stack": 1.81}], "distances_across_the_defect_angstrom": {"Si71–Si75": 3.9}, "new_bonds_angstrom": {"Si71–F184": 1.57}, "largest_move_of_a_host_atom_angstrom": {"within 5 Å": 2.18, "beyond": 1.39}, "hirshfeld_spins": {"Si75": -0.14, "Mo9": 0.06, "Mo12": 0.03}, "localised_orbitals": [{"eV": 2.0, "spin": "down", "filling": 1.0, "share_on_the_near_atoms": 0.71, "largest_shares": {"Si75": 0.45, "O163": 0.07}}, {"eV": 2.39, "spin": "up", "filling": 1.0, "share_on_the_near_atoms": 0.54, "largest_shares": {"Si75": 0.32, "Mo12": 0.07, "S4": 0.06, "O163": 0.05}}], "included_correction_for_periodic_images_eV": 0.1}], "higher_forms_with_the_passivant": {"charge +1": {"HSE06": [{"eV_higher": 0.05, "net_spin_moment_mu_B": 0, "new_bonds_angstrom": {"Si71–F184": 1.75, "Si75–F184": 1.81}}], "r²SCAN": [{"eV_higher": 0.04, "net_spin_moment_mu_B": 0, "new_bonds_angstrom": {"Si71–F184": 1.76, "Si75–F184": 1.81}}, {"eV_higher": 0.09, "net_spin_moment_mu_B": 0, "new_bonds_angstrom": {"Si71–F184": 1.76, "Si75–F184": 1.81}}, {"eV_higher": 0.21, "net_spin_moment_mu_B": 0, "new_bonds_angstrom": {"S4–Si75": 2.44, "Si71–F184": 1.59}}]}, "charge 0": {"r²SCAN": [{"eV_higher": 0.17, "net_spin_moment_mu_B": 1, "new_bonds_angstrom": {"Si75–F184": 1.59}}, {"eV_higher": 0.74, "net_spin_moment_mu_B": 1, "new_bonds_angstrom": {"Si75–F184": 1.59}}]}, "charge −1": {"r²SCAN": [{"eV_higher": 0.33, "net_spin_moment_mu_B": 0, "new_bonds_angstrom": {"Si75–F184": 1.58}}]}}, "charges_tried_and_not_held_with_the_passivant": {"HISS": {"−1": "an electron lay in the stack's own empty states, wholly or in part"}, "TASK": {"−1": "an electron lay in the stack's own empty states, wholly or in part"}}, "run_times": ["r²SCAN relaxation in our DFT code, 20 runs (182 to 183 atoms): 63 to 1,428 s each on 16 vCPUs (AMD EPYC, AMD EPYC 9755, AMD EPYC 9R45, Intel Xeon).", "search of the defect's forms with the learned potential PET-MAD, 6 runs (182 to 184 atoms): 230 to 398 s each on 16 vCPUs (AMD EPYC).", "r²SCAN single point with a search for lower states in our DFT code, 4 runs (182 to 183 atoms): 199 to 427 s each on 16 vCPUs (AMD EPYC, Intel Xeon).", "r²SCAN rough single points on the proposed forms in our DFT code, 14 runs (182 to 184 atoms): 19 to 204 s each on 16 vCPUs (AMD EPYC, AMD EPYC 9755, Intel Xeon).", "relaxations with a learned potential, and not DFT, 15 runs (182 to 184 atoms): 3 to 14 s each on one shared H100.", "HSE06 relaxation in our DFT code, 4 runs (182 to 183 atoms): 453 to 2,101 s each on 16 vCPUs (AMD EPYC, AMD EPYC 9755, Intel Xeon).", "HSE06 single point with a search for lower states in our DFT code, 4 runs (182 to 183 atoms): 909 to 1,366 s each on 16 vCPUs (AMD EPYC, Intel Xeon).", "HISS single point with a search for lower states in our DFT code, 4 runs (182 to 183 atoms): 1,029 to 2,107 s each on 16 vCPUs (AMD EPYC, Intel Xeon).", "TASK single point with a search for lower states in our DFT code, 4 runs (182 to 183 atoms): 193 to 707 s each on 16 vCPUs (AMD EPYC, Intel Xeon).", "r²SCAN relaxation in our DFT code, 42 runs (183 to 184 atoms): 12 to 34 s each on one H100.", "r²SCAN single point with a search for lower states in our DFT code, 6 runs (183 to 184 atoms): 12 to 36 s each on one H100.", "HSE06 relaxation in our DFT code, 7 runs (183 to 184 atoms): 18 to 47 s each on one H100.", "HSE06 single point with a search for lower states in our DFT code, 5 runs (183 to 184 atoms): 33 to 67 s each on one H100.", "HISS single point with a search for lower states in our DFT code, 3 runs (183 atoms): 53 to 249 s each on one H100.", "TASK single point with a search for lower states in our DFT code, 3 runs (183 atoms): 12 to 42 s each on one H100."]}